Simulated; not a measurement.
{"formula": "NbCo3", "space_group": "R-3m", "property": "Bader charges", "method": {"name": "r²SCAN, with Bader's analysis of the density", "program": "our DFT code", "known_error": "In our tests on over 100 crystals, our DFT code's and VASP's mean charges of an element differed by 0.01 e in the median, and by about 0.3 e at most, in perchlorates, where our DFT code's match a calculation with all the electrons."}, "notes": ["A Bader charge is not an oxidation state: in a salt it's usually smaller, and in an alloy it also counts how the atoms share the space.", "Our own script averages the atoms' charges, and gives any maximum of the density on a bond between two like atoms of a non-metal or metalloid to those atoms.", "Electrons between the atoms, as in an electride, count as an atom's unless the density has a maximum there.", "The remaining notes are on the crystal's structure and ground state.", "r²SCAN puts the magnetic metals Cr, Fe and Co too low in energy beside many of their compounds, so one that has been made can seem unstable, most of all where that element is among its competing phases.", "r²SCAN can give a metal moments that are too large, or that the real one lacks, and can choose the wrong order."], "values": {"mean_charges_e": {"Nb": 1.21, "Co": -0.4}, "mean_basin_volumes_Å3": {"Nb": 12.2, "Co": 11.8}}, "structure": {"cell": {"a": 5.135, "c": 18.719}, "sites": [["Nb", "3a", 0, 0, 0], ["Nb", "6c", 0, 0, 0.2179], ["Co", "9e", 0.5, 0, 0], ["Co", "18h", 0.1578, 0.8422, 0.5564]], "relaxed_in": "r²SCAN", "starting_structure": "a calculated one from the Open Quantum Materials Database"}, "ground_state": {"method": "r²SCAN", "program": "our DFT code", "energy_above_hull_meV_per_atom": 42, "magnetic_order": "ferromagnetic"}, "notes_on_the_results": {"notes": ["The remaining notes are on the crystal's structure and ground state.", "Another structure of this formula, one from the Materials Project in space group P6_3mc, lies 13 meV per atom below the crystal."]}, "run_times": {"this_property": ["Our DFT code, r²SCAN single point with Bader charges (12 atoms, 784 k-points, spin-polarised): 59 s on 16 vCPUs (Intel Xeon)."]}}